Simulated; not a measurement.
{"formula": "TiV7O12", "space_group": "P1", "property": "surface energy and work function", "of": {"face": "(0 0 1)", "terminations": ["2 O, with 2 V at 0.49 Å beneath it as cut", "2 O, with TiV at 0.38 Å beneath it as cut"]}, "method": {"name": "r²SCAN on a slab", "program": "dft", "known_error": "In our r²SCAN tests on four faces of Fe and Ni, work functions were 0.25 to 1.0 eV too low, and Fe's mean surface energy matched measurement; other magnets' are untested."}, "notes": ["The slab was started in the crystal's magnetic order, and no other was tried at the face.", "The surface stress is rough: in our test on one face of a metal, it went from 0.8 to 1.9 N/m with the mesh and the thickness.", "The moments are sizes, for each element's outermost atoms, however deep those lie. Each is within a sphere whose radius is about 0.4 of its atom's shortest bond, so a change in that bond at the face changes the value by that alone.", "The cut breaks 11.0 V–O (1.96 to 2.05 Å) and 3.7 Ti–O (1.91 Å) bonds per nm², for the two new faces together.", "The slab's two sides differ, so its energy and stress are their means, and any pair of numbers is in the order of the terminations.", "In r²SCAN+U (U = 1.4 eV on Ti and 1 eV on V) the crystal has a gap of 0.50 eV. Here it's relaxed and cut without the U, which our slabs keep only for closed shells, or for magnets with a clear gap. The slab's d or f electrons may still have settled in other orbitals than the crystal's, which isn't checked directly.", "The slab's atoms weren't shaken in DFT, so any distortion that orders the orbitals at the face may have been missed. In our tests with a U on six faces whose ions have a choice of orbitals, shaking lowered two surface energies, by 12 and 23%.", "The slab is bare and stoichiometric. A learned potential (PET-OMat) chose its cut and starting positions, from which r²SCAN relaxed it, with its middle held. A reconstruction may have been missed, and no other thickness was tried.", "The remaining notes are on the crystal's structure and ground state.", "r²SCAN can choose the wrong magnetic order, or give one to a crystal that really has none."], "caution": "The crystal's structure or ground state is in some doubt; see the notes after the results.", "values": {"mean_surface_energy_J_per_m2": 1.41, "work_function_eV": [3.9, 3.58], "mean_tensile_surface_stress_averaged_over_directions_N_per_m": 0.7, "outer_atoms_move_out_from_slab_middle_A": [{"O": -0.09}, {"O": 0.02}], "moment_within_spheres_of_topmost_atoms_μB": [{"V": 1.32}, {"V": 1.61}], "their_moment_within_spheres_in_the_crystal_μB": [{"V": 1.54}, {"V": 1.48}]}, "structure": {"cell": {"a": 4.962, "b": 5.496, "c": 7.413, "alpha": 97.65, "beta": 90.24, "gamma": 90}, "sites": [["Ti", "1a", -0.0033, 0.0019, -0.0048], ["V", "1a", -0.005, 0.4035, 0.3008], ["V", "1a", 0.4936, 0.5201, 0.4914], ["V", "1a", 0.4944, 0.8976, 0.7941], ["V", "1a", 0.4971, 0.5086, 0.9915], ["V", "1a", 0.502, 0.9005, 0.3031], ["V", "1a", 0.9914, 0.0203, 0.4903], ["V", "1a", 0.9952, 0.3942, 0.7959], ["O", "1a", 0.1505, 0.3634, 0.5518], ["O", "1a", 0.1503, 0.052, 0.2345], ["O", "1a", 0.1799, 0.7054, 0.8986], ["O", "1a", 0.3093, 0.1965, 0.8973], ["O", "1a", 0.336, 0.8631, 0.5517], ["O", "1a", 0.3394, 0.5547, 0.2356], ["O", "1a", 0.6472, 0.5515, 0.7397], ["O", "1a", 0.6608, 0.8622, 0.0465], ["O", "1a", 0.6773, 0.2136, 0.3949], ["O", "1a", 0.8125, 0.7097, 0.3944], ["O", "1a", 0.8449, 0.0486, 0.7411], ["O", "1a", 0.8423, 0.3547, 0.0449]], "relaxed_in": "r²SCAN", "starting_structure": "a guess, made by putting other elements into another crystal's structure, and relaxing or resizing it with learned potentials", "slab": {"atoms": 80, "thickness_A": 14.7, "surface_cell": {"a": 5.5, "b": 9.92, "gamma": 90.0}}}, "ground_state": {"method": "r²SCAN", "program": "dft", "energy_above_hull_meV_per_atom": 0, "magnetic_order": "antiferromagnetic"}, "notes_on_the_results": {"notes": ["Another cut of this face gives 1.44 J/m², as the mean of its two sides.", "The remaining notes are on the crystal's structure and ground state.", "Without a U, the gap in r²SCAN of a compound with moments on an open d shell can be several times too narrow."]}, "run_times": {"this_property": ["The learned potential PET-OMat, first guess at the structure, which DFT may not use (40 atoms): 12 s on 4 vCPUs (AMD EPYC).", "The learned potential PET-OMat, screening and relaxations of candidate slabs, 6 runs: from 12 s (at most 96 atoms) to 9.2 min (at most 160 atoms, 9 faces) on 16 vCPUs, summing to 19 min.", "r²SCAN relaxation in a fixed cell, 6 runs (spin-polarised, cell with vacuum): from 6.5 min (80 atoms, 28 k-points, 7 steps) to 17 min (120 atoms, 21 k-points, 8 steps) on 16 vCPUs (AMD EPYC), summing to 64 min.", "r²SCAN single point, 9 runs (spin-polarised): from 4.3 min (40 atoms, 588 k-points) to 19 min (120 atoms, 40 k-points, cell with vacuum) on 16 vCPUs (AMD EPYC), summing to 73 min.", "r²SCAN single point with band energies, 2 runs (80 atoms, 49 k-points, bands at 20 k-points, spin-polarised, cell with vacuum): 11 to 14 min each on 16 vCPUs (AMD EPYC).", "Together these used 48 vCPU-hours.", "These runs were for 6 cuts of its faces together."]}}